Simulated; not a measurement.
{"formula": "Rb2TlInF6", "space_group": "Fm-3m", "property": "band gap", "method": {"name": "HSE06, without phonons or spin–orbit coupling, but for the values that name the coupling", "program": "dft"}, "notes": ["The change that spin–orbit coupling makes to the gap is from HSE06 made self-consistent with it.", "In our tests on five halides of Tl or Pb, HSE06's gap with the coupling was 0.4 to 1.0 eV narrower than the measured one."], "values": {"band_gap_eV": 4.9, "gap_type": "indirect", "valence_top_at": "X", "conduction_bottom_at": "L", "least_direct_gap_eV": 5.4, "least_direct_gap_at": "L", "band_gap_with_spin_orbit_eV": 4.79, "least_direct_gap_with_spin_orbit_eV": 5.3}, "structure": {"cell": {"a": 9.346}, "sites": [["Rb", "8c", 0.25, 0.25, 0.25], ["Tl", "4a", 0, 0, 0], ["In", "4b", 0.5, 0.5, 0.5], ["F", "24e", 0.2782, 0, 0]], "relaxed_in": "r²SCAN", "starting_structure": "a calculated one from the Materials Project"}, "ground_state": {"method": "r²SCAN", "program": "dft", "energy_above_hull_meV_per_atom": 31, "band_gap_eV": 4.2, "band_gap_with_spin_orbit_eV": 4.09, "magnetic_order": "none"}, "notes_on_the_results": {"on_the_method": {"known_error": "In our tests on ten ionic halides to which it gave 4 to 6 eV, HSE06 was 1.1 to 2.6 eV narrower than the measured band gap."}}, "run_times": {"this_property": ["HSE06 single point with band energies, 3 runs (10 atoms): from 5 s (3×3×3 k-mesh, bands at 1 k-point) to 11 s (16 k-points, bands at 1 k-point) on 16 vCPUs, summing to 22 s.", "HSE06+SOC single point with band energies (10 atoms, 16 k-points, bands at 1 k-point): 69 s on 16 vCPUs (Intel Xeon).", "Together these used 24 vCPU-minutes."]}}